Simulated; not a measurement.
{"formula": "ScAu6Zn6", "space_group": "Immm", "property": "optical response and colour of a metal", "method": {"name": "r²SCAN", "program": "dft", "known_error": "In our tests on 21 metals, its reflectance near 633 nm missed the measured one by 4 percentage points in the median, but by 19 to 28 in copper, TiN and AuAl₂, and in an earlier test by 38 in VN."}, "notes": ["The spectrum is that of independent particles, without local fields or spin–orbit coupling. The free electrons' damping isn't calculated, but taken as 0.1 eV. The transitions between bands are smeared by 0.1 eV, and their lifetimes, which would smooth peaks and dips, are left out.", "A reflectance is a flat surface's at normal incidence, and the colour is that of its mirror reflection in daylight. They and ε are means over polarisations. The film is free-standing and has that mean ε, and the sunlight is AM1.5G. The sphere is far smaller than the wavelength, and a value for a range is a mean over photon energy.", "r²SCAN puts the filled d bands of Au too high, so any transitions from them begin too low, in a true metal by some tenths of an eV.", "The lowest plasmon is taken as the first energy at which ε₁ rises through zero with an ε₂ under 2, or under 5 if that zero is sharp."], "structure": {"cell": {"a": 5.175, "b": 8.903, "c": 9.185}, "sites": [["Sc", "2a", 0, 0, 0], ["Au", "4g", 0, 0.3306, 0], ["Au", "4i", 0, 0, 0.3336], ["Au", "4j", 0.5, 0, 0.1667], ["Zn", "4h", 0, 0.2546, 0.5], ["Zn", "8k", 0.25, 0.25, 0.25]], "relaxed_in": "r²SCAN", "starting_structure": "a calculated one from the Alexandria database"}, "values": {"unscreened_plasma_energy_of_free_electrons_eV": 4.95, "least_unscreened_plasma_energy_over_polarisations_eV": 4.74, "polarisation_of_plasmon_and_onset": "along b", "lowest_plasmon_eV": null, "interband_onset_eV": null, "reflectance_percent": {"450 nm": 60, "550 nm": 65, "633 nm": 70, "650 nm": 70}, "permittivity_at_633_nm": {"ε1": -13, "ε2": 20}, "interband_ε2": {"0.5 eV": 145, "0.75 eV": 91, "1 eV": 50, "1.25 eV": 34, "1.5 eV": 22, "2 eV": 19, "3 eV": 12, "5 eV": 5.0}, "plasmonic_quality_−ε1/ε2_at_633_nm": 0.69, "colour_CIELAB": {"L*": 85, "a*": 2, "b*": 5, "C*": 5}, "sunlight_absorbed_by_an_opaque_piece_percent": 28, "daylight_through_a_10_nm_film_percent": 24, "width_of_hyperbolic_range_eV": 0.0, "absorption_of_a_small_sphere_in_water_um2_per_um3": {"400 to 700 nm": 16, "700 to 1350 nm": 3.3}, "mean_interband_ε2_from_800_to_2500_nm": 63}, "ground_state": {"method": "r²SCAN", "program": "dft", "energy_above_hull_meV_per_atom": 14, "magnetic_order": "none"}, "notes_on_the_results": {"notes": ["The free electrons' plasma energy is 4.95 eV (4.8 along a, 5.3 along b and 4.7 along c). The plasmon is given for light polarised along b, where the crystal conducts best. That polarisation's ε₁ first rises through zero at 10.28 eV, but with an ε₂ of 2.1 that is too damped to count as a plasmon. With such a loss a zero counts only if its width is under a fifth of its energy, and this one's width is 7.56 eV. That polarisation has no plasmon up to 22 eV.", "For light polarised along b, the ε₂ of the transitions between bands is already over 1 at 0.3 eV, the lowest energy that is looked at, so no onset is given.", "At 633 nm, depending on the polarisation, it reflects 71% along a, 74% along b and 65% along c, a contrast of 9 points.", "The absorption of a small sphere of it in water has no strong, clear peak between 0.5 and 5 eV, but rises to 106 μm² per μm³ by 5 eV. The sphere's plasmon needs ε₁ near −3.5 and a small ε₂."]}, "run_times": {"this_property": ["r²SCAN single point with independent-particle optics (13 atoms, 320 k-points, 80-point k-mesh for the optics, 170 bands, k·p interpolation between the k-points): 2.6 min on 4 vCPUs (Intel Xeon)."]}}